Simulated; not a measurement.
{"formula": "Ca3Ga3Al2", "space_group": "Cmcm", "property": "surface energy and work function", "of": {"face": "(0 0 1)", "terminations": ["Ca, with Al at 0.27 Å beneath it as cut", "CaGa, with Ca at 2.06 Å beneath it as cut"]}, "method": {"name": "r²SCAN on a slab", "program": "dft", "known_error": "In our r²SCAN tests, work functions were 0.2 eV too low on average and up to 0.7 (37 faces of 16 crystals), and five elements' mean surface energies within 21% of measurement; compounds' are untested."}, "notes": ["The surface stress is rough: in our test on one face of a metal, it went from 0.8 to 1.9 N/m with the mesh and the thickness.", "The cut breaks 12.3 Ca–Ca (3.76 to 3.83 Å), 12.3 Ca–Ga (3.17 to 3.19 Å), 8.2 Ca–Al (3.34 Å) and 4.1 Ga–Al (2.67 Å) bonds per nm², for the two new faces together.", "The slab's two sides differ, so its energy and stress are their means, and any pair of numbers is in the order of the terminations.", "The slab is bare and stoichiometric. A learned potential (PET-OMat) chose its cut and starting positions, from which r²SCAN relaxed it, with its middle held. A reconstruction may have been missed, and no other thickness was tried."], "structure": {"cell": {"a": 4.449, "b": 10.969, "c": 14.854}, "sites": [["Ca", "4c", 0, 0.1295, 0.25], ["Ca", "8f", 0, 0.4159, 0.1115], ["Ga", "4c", 0, 0.8313, 0.25], ["Ga", "8f", 0, 0.1102, 0.036], ["Al", "8f", 0, 0.2884, 0.5932]], "relaxed_in": "r²SCAN", "starting_structure": "a calculated one from the Alexandria database", "slab": {"atoms": 16, "thickness_A": 14.9, "surface_cell": {"a": 4.45, "b": 5.92, "gamma": 67.9}}}, "values": {"mean_surface_energy_J_per_m2": 0.88, "work_function_eV": [2.8, 3.18], "mean_tensile_surface_stress_averaged_over_directions_N_per_m": 0.5, "outer_atoms_move_out_from_slab_middle_A": [{"Ca": -0.08}, {"Ca": 0.09, "Ga": -0.11}]}, "ground_state": {"method": "r²SCAN", "program": "dft", "energy_above_hull_meV_per_atom": 0, "magnetic_order": "none"}, "run_times": {"this_property": ["The learned potential PET-OMat, first guess at the structure, which DFT may not use (16 atoms): 8 s on 4 vCPUs (AMD EPYC).", "The learned potential PET-OMat, screening and relaxations of candidate slabs, 3 runs (at most 112 atoms): from 34 s (1 face) to 5.3 min (13 faces) on 16 vCPUs (AMD EPYC), summing to 6.5 min.", "r²SCAN relaxation in a fixed cell, 3 runs (cell with vacuum): from 18 s (16 atoms, 81 k-points, 4 steps) to 45 s (80 atoms, 12 k-points, 5 steps) on 16 vCPUs (AMD EPYC), summing to 91 s.", "r²SCAN single point, 6 runs: from 17 s (16 atoms, 169 k-points, cell with vacuum) to 67 s (80 atoms, 20 k-points, cell with vacuum) on 16 vCPUs, summing to 3.5 min.", "Together these used 3.1 vCPU-hours.", "These runs were for 3 cuts of its faces together."]}}